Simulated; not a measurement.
{"formula": "LiTaO3", "space_group": "R3c", "property": "point defect", "of": {"defect": "Ta on Li's site"}, "method": {"name": "HSE06 supercell at one k-point, with the atoms relaxed from where r²SCAN left them after a search in PBEsol, and corrected for its size, with r²SCAN's changes of energy in a larger supercell of 190 atoms", "program": "VASP 6.6.1, with our DFT code for the band gap and the permittivities, and pydefect 0.10.1 for the correction", "known_error": "This sort of defect wasn't checked systematically, but donors' levels deeper than 0.1 eV were 0.3 eV from measured ones on average, and anion vacancies' 0.5 eV; those tests had no larger supercell and no relaxation in the hybrid."}, "notes": ["Charges from +4 to +2 were calculated, in a supercell of 80 atoms whose images lie 10.3 Å apart. There, at one mean-value k-point, away from Γ, VASP relaxed eleven defect structures with PBEsol, and then, with r²SCAN, the best at each charge that the defect held. A relaxation stops, often at its first step in the second functional, once it is predicted to gain under 4 meV more in the first or 8 meV in the second, and that gain is counted. One that runs out of steps may have up to 50 meV left. The size correction (after Kumagai and Oba) uses a static permittivity of 33 to 39 by axis.", "Where Ta has a partly filled d or f shell, its levels are less sure, since its starting structures and spins are r²SCAN's, and a hybrid too can misplace such a shell.", "Only the nearest neighbours are listed, so longer bonds may be left out.", "In such a compound of Ta, HSE06's gap may be too wide as well as too narrow, and the levels' depths err with it.", "The remaining notes are on the crystal's structure and ground state.", "In a wide-gap oxide of Ti, V, Nb, Ta, Mo or W, the gap in r²SCAN is typically 0 to 15% below the measured edge of absorption, by our tests.", "With spin–orbit coupling a gap in r²SCAN is usually too narrow, so it needn't be nearer the real one than the gap without."], "caution": "Some of these results are doubtful; see the notes after them.", "values": {"host_band_gap_eV": 5.41, "stable_charges": null, "transition_levels": [{"charges": "+4/+2", "above_valence_band_eV": 4.36, "below_conduction_band_eV": 1.04}, {"charges": "+2/+1", "above_valence_band_eV": null, "below_conduction_band_eV": null}, {"charges": "+1/0", "above_valence_band_eV": null, "below_conduction_band_eV": null}]}, "structure": {"cell": {"a": 5.136, "c": 13.8}, "sites": [["Li", "6a", 0, 0, 0], ["Ta", "6a", 0, 0, 0.2168], ["O", "18b", 0.0471, 0.3437, 0.2856]], "relaxed_in": "r²SCAN", "starting_structure": "a measured one from the Crystallography Open Database"}, "ground_state": {"method": "r²SCAN", "program": "our DFT code", "energy_above_hull_meV_per_atom": 0, "magnetic_order": "none"}, "notes_on_the_results": {"notes": ["VASP then relaxed the perfect cell and three of the defect's structures in HSE06, on the same lattice. The perfect cell's atoms moved by up to 0.02 Å, which gained 0.08 eV, and the defect's structures were given the same moves beforehand. The valence-band top is the perfect cell's highest level, moved by r²SCAN's step from its k-point to the true top. The gap of 5.41 eV is HSE06's by our DFT code on r²SCAN's structure, plus the 0.02 eV by which relaxing widened it at the cell's k-point. These values leave out spin–orbit coupling, which narrows the ground state's gap by 0.13 eV.", "With r²SCAN, VASP also relaxed the states that are stable or nearly so in a larger supercell, of 190 atoms whose images lie 13.7 Å apart, and corrected them likewise. That changed their energies by +0.08 eV at +4, 0.00 eV at +3 and +0.02 eV at +2. HSE06 wasn't run in that cell, and its energies at those charges are given the same changes.", "As the Fermi level rises through the gap, the defect's charge seems to go from +4 to +2, then +1, then 0. (+4/+2) lies 4.36 eV above the valence-band top and 1.04 eV below the conduction-band bottom. It takes more than one electron at once, but there the charge +3 lies 0.01 eV higher, so near that a negative U isn't shown. (+2/+1) isn't settled: at a charge of +1, its electron might trap itself in so polar a crystal, and no distortion that would trap it was calculated. (+1/0) isn't settled: at a charge of +1, its electron might trap itself in so polar a crystal, and no distortion that would trap it was calculated. It isn't known whether the defect can turn negative.", "Counting from the valence-band top, the study from r²SCAN's energies, in HSE06's gap of 5.39 eV on r²SCAN's structure, has (+4/+3) at 4.33 eV; (+3/+2) at 4.33 eV; (+2/+1) not settled; (+1/0) not settled. Not all of that study's levels are settled.", "At a charge of +4, it has 6 O at 1.92 to 2.08 Å, where Li had 6 O at 2.05 to 2.28 Å. At a charge of +2, it has 6 O at 2.05 to 2.08 Å, where Li had 6 O at 2.05 to 2.28 Å, and lies 0.4 Å off the site.", "The defect's own relaxation in HSE06 gained 0.04 eV at +4, 0.04 eV at +3 and 0.03 eV at +2.", "The following capture's numbers are only for information, and aren't settled, since one of its two states isn't counted as stable. At a charge of +2 the defect can capture a hole from the valence-band top, which frees 4.35 eV. The atoms then move, by 3.2 amu^½ Å in mass-weighted distance, and give 1.12 eV to phonons, so the emission peaks at 3.23 eV. Of that relaxation, 0.41 eV is the correction for the cell's size, mostly for the ions' polarisation beyond it. The motion and its forces are only those within the cell. By the forces that set off that motion, the phonons' mean energy is 73 meV, and so the Huang–Rhys factor is 15. That makes the band 0.67 eV wide at half its height in the cold, and 0.71 eV at 300 K. The two states' parabolas cross 2.3 eV up, which is the classical barrier to capture without light. Any error in HSE06's gap passes into these energies. This capture is at the level (+3/+2), 4.35 eV above the valence-band top and 1.06 eV below the conduction-band bottom. That isn't among the levels above, since the state at a charge of +3 misses being stable by 0.01 eV where it comes nearest. In that state, with one unpaired electron and 63% of the atoms' spin on one Ta, it has 6 O at 1.99 to 2.09 Å, where Li had 6 O at 2.05 to 2.28 Å.", "The remaining notes are on the crystal's structure and ground state.", "Learned potentials relaxed some other structures of this formula and put them higher, and DFT didn't calculate them, so one may still be lower."]}, "run_times": {"this_property": ["Our DFT code, r²SCAN single point (10 atoms, 108 k-points): 4 s on 4 vCPUs (Intel Xeon 6975P-C).", "Our DFT code, HSE06 single point with band energies (10 atoms, 4×4×4 k-mesh, bands at 3 k-points): 14 s on 16 vCPUs (Intel Xeon).", "Our DFT code, r²SCAN single point with band energies (10 atoms, 6×6×6 k-mesh, bands at 4 k-points): 6 s on 4 vCPUs (AMD EPYC 9R45).", "Our DFT code, r²SCAN DFPT Γ-point phonons, permittivity and Born charges with their ground state (10 atoms, 108 k-points, 108-point k-mesh for the density and further k-points of its own for the field's response): 42 s on 4 vCPUs (Intel Xeon Platinum 8259CL).", "pydefect, finite-size charge corrections, 22 runs: 1 to 2 s each on 4 vCPUs, summing to 43 s.", "Its runs, timed or not, include those on the perfect crystal, and the semilocal search for the defect's structures."]}}